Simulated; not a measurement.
{"formula": "KCuVBr5", "space_group": "C2/c", "property": "magnetocrystalline anisotropy and orbital moments", "method": {"name": "r²SCAN with spin–orbit coupling, in the projected form, by second variation, without the spins' canting", "program": "dft", "known_error": "Our tests hardly cover such a crystal, and so don't give its error. r²SCAN has no unique form for spins that can tilt. On 60 random magnets with small cells, in the DFT code but with older PAW data and coarser k-meshes, the spin–orbit part in its multicollinear form, which we trust less, differed from the projected form's by a median of 21%, and had the other sign for 6."}, "notes": ["The anisotropy is for 0 K, and includes the dipolar energy. We haven't tested the orbital moments against measurements.", "An element's sites are numbered as they come in the structure.", "The remaining notes are on the crystal's structure and ground state.", "r²SCAN binds monovalent Cu in halides too weakly against divalent Cu and the metal, by 0.3 to 0.5 eV for each Cu atom in our tests against measurement. So it makes the real CuCl, CuBr and CuI unstable, and halides with less Cu too stable.", "In our tests on five chlorides and bromides, the gap in r²SCAN with a U was up to 1.5 eV too narrow.", "r²SCAN+U+rVV10 can choose the wrong magnetic order, or give one to a crystal that really has none."], "caution": "Some of these results are doubtful; see the notes after them.", "structure": {"cell": {"a": 8.526, "b": 11.577, "c": 9.582, "beta": 110.4}, "sites": [["K", "4e", 0, 0.3574, 0.25], ["Cu", "4e", 0, 0.6821, 0.25], ["V", "4a", 0, 0, 0], ["Br", "4e", 0, 0.0807, 0.25], ["Br", "8f", 0.1127, 0.1976, 0.6028], ["Br", "8f", 0.1984, 0.427, 0.9524]], "relaxed_in": "r²SCAN+U+rVV10 (U = 1 eV on V)", "starting_structure": "a calculated one from the Alexandria database"}, "values": {"anisotropy_constant_MJ_per_m3": 0.065, "anisotropy_energy_meV_per_magnetic_atom": 0.09, "easy_axis": "b", "hard_axis": "[1 0 −4]", "direction_is_clear_of_the_known_error": null, "spin_magnetisation_T": 0.11, "orbital_moments_μB": {"spins along b": {"Cu": 0.013, "V": -0.029, "Br2": 0.005, "Br3": 0.003}, "spins along [1 0 0.48]": {"Cu": 0.018, "V": -0.029, "Br2": 0.003, "Br3": 0.004}}}, "ground_state": {"method": "r²SCAN+U+rVV10", "program": "dft", "energy_above_hull_meV_per_atom": 38, "magnetic_order": "ferromagnetic"}, "notes_on_the_results": {"notes": ["These values may be far off, even in sign, since it is an insulator whose V has 2 of one spin's d orbitals, and none of the other's, over 80% full.", "Spin–orbit coupling is added to the collinear state by second variation. In r²SCAN the spin moments within atomic spheres are Cu −0.13, V 1.98 μB. This calculation leaves out the U, so its moments and gap differ from the ground state's. Without spin–orbit coupling, and on a rough k-mesh, the gap is about 0.1 eV.", "The easiest direction comes out as b. Spins along [1 0 0.48] cost 0.090 meV per magnetic atom more, and along [1 0 −4], the hardest, 0.464. The barrier between the first two is K = 0.065 MJ/m³, to within about 0.001 from the k-points and their smearing. In our tests on insulators semilocal functionals have missed by as much as this K, so which direction is easiest is in some doubt.", "In meV per magnetic atom, the energy along [1 0 0.48] less that along b is made of +0.090 from spin–orbit coupling in second variation and +0.000 from the dipolar fields between the atoms (without a sample's shape). Half the change in each element's spin–orbit energy is K +0.000, Cu −0.050, V −0.001, Br +0.139. That splits what two elements cause together equally between them, and would add up to the first part if second order were exact.", "Orbital moments are means over a site's atoms, projected on orthogonalised (Löwdin) atomic orbitals, in second variation, and positive where parallel to the atom's spin.", "The anisotropy field 2|K|/M would be 1.55 T and the hardness 2.72, but no field, magnetic hardness or energy product is given as a value where μ₀M is under 0.2 T.", "The dipolar part is summed over the spin density of the run without spin–orbit coupling. It leaves out each atom's field on itself, taking an atom to be all the points that lie nearest to it.", "In its projected form, r²SCAN sees the spin density only along the direction that is being tested, so a tilt of the spins away from that direction has no exchange field. Symmetry lets the spins cant when they lie along some of these directions. The projected form leaves out the energy of that canting, which can exceed the whole anisotropy, and reverse its sign. Second variation in the multicollinear form, which includes canting but can also give an ion a false anisotropy, above all one of spin ½, would make the whole energy along [1 0 0.48] less that along b +0.082 meV per magnetic atom, in place of +0.090.", "The finest k-mesh has 360 points, with a smearing of 0.05 eV. The directions are compared by their free energies at that smearing. The PAW data and the cutoff, of 495 eV, are the defaults of the DFT code."]}, "run_times": {"this_property": ["r²SCAN single point (16 atoms, 45 k-points, spin-polarised): 48 s on 4 vCPUs (Intel Xeon).", "NumPy and SciPy, dipolar sum over the spin density: 17 s on 4 vCPUs (Intel Xeon).", "r²SCAN single point with force-theorem magnetic anisotropy, continued from the converged state, 2 runs (16 atoms, 45 k-points, 360-point k-mesh for the non-self-consistent bands, spin-polarised): 3.5 to 4.5 min each on 4 vCPUs (Intel Xeon).", "Together these used 36 vCPU-minutes."]}}